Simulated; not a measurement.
{"material": "amorphous Si₈₈Al₁₂ oxynitride with 85% N", "family": "silicate glasses and oxynitrides", "design": {"base": "Si", "second": "Al", "second_percent": 12, "third": null, "third_percent": 0, "fourth": null, "fourth_percent": 0, "nitrogen": 85}, "nominal_atomic_percent": {"Al": 5.08, "N": 49.0, "O": 8.65, "Si": 37.27}, "method": "One cell of this glass, which learned potentials quenched from the melt and DFT then relaxed. One cell's values scatter about the glass's. Springs kept the hot anions from pairing. So fast a quench leaves more disorder than a real glass has, and the composition may really crystallise or unmix. VASP then calculated the cells in r²SCAN+rVV10 at one k-point, without spin. A cell counts as relaxed if no force is over 0.15 eV/Å. A learned potential proposes how the ions follow a strain or a field, and directions in which it slides are pinned. That can leave one cell's modulus a fifth too high. The moduli are Voigt's averages, an upper bound. Neighbours are counted within 1.32 times the cation's usual distance to its three nearest anions, and their means are over the cations. The mean bond length averages each kind of bond's median. The formation energy is from the elements' crystals and molecules, whose runs had their own cutoff and k-meshes, with no correction. The electrons' responses are plain r²SCAN's. The spectrum is of independent electrons on a finer mesh, with the empty bands raised by HSE06's shift. Tauc's line is fitted where α is 30,000 to 200,000 per cm, and no gap is given where it ends well below the cells' lowest transitions. The index is at 633 nm, from ε∞ in a finite field, with that spectrum's dispersion.", "check_against_measurements": {"summary": "Against measurements on dense films and bulk glasses of oxides and oxynitrides, this method's mean error, and its root-mean-square error in a change, were: density 1% low and 5% (45 cases); Young's modulus 18% low and 21% (29 cases); index 1% high and 3% (34 cases); dielectric constant κ 3% low and 37% (76 cases); Tauc gap 13% low and 23% (31 cases, and 1 with no value). Over amorphous materials of all sorts, they were 1% high and 2% for 50 bond lengths, and 1% high and 13% for 53 coordination numbers. No formation energy or thermal conductivity was compared.", "properties": {"density": {"bar": "met", "least_change_taken_as_resolved": "12%"}, "Young's modulus": {"bar": "missed, with an error in a change of 21% (23% among films), against a bar of 11% and 64% for predicting no change", "least_change_taken_as_resolved": "26%"}, "refractive index": {"bar": "missed, with an error in a change of 4.1% among films, against a bar of 3.5% and 19% for predicting no change", "least_change_taken_as_resolved": "7%"}, "dielectric constant κ": {"bar": "missed, with an error in a change of 37% (45% among films), against a bar of 15% and 90% for predicting no change", "least_change_taken_as_resolved": "45%"}, "Tauc gap": {"bar": "missed, with an error in a change of 23%, against a bar of 9% and 39% for predicting no change", "least_change_taken_as_resolved": "26%"}, "mean bond length": {"bar": "missed, with an error in a change of 2.7% among films, against a bar of 2% and 22% for predicting no change", "least_change_taken_as_resolved": "4%"}, "mean coordination number": {"bar": "missed, with an error in a change of 13% (15% among films), against a bar of 10% and 69% for predicting no change", "least_change_taken_as_resolved": "17%"}}}, "atoms_in_the_cell": {"Al": 5, "N": 47, "O": 9, "Si": 36}, "density_g_per_cm3": 2.999, "youngs_modulus_gpa": 240.028, "mean_coordination": 4.049, "mean_bond_length_angstrom": 1.741, "formation_energy_ev_per_atom": -1.348, "bulk_modulus_gpa": 158.749, "shear_modulus_gpa": 96.165, "failures": [], "structure_from_the_learned_potential": {"cubic_cell_side_angstrom": 10.282, "positions_angstrom": {"Al": [[3.537, 0.868, 1.299], [6.142, 6.496, 3.166], [9.64, 8.819, 5.582], [5.254, 4.059, 8.182], [6.14, 4.84, 5.446]], "N": [[8.801, 4.375, 1.892], [4.96, 2.136, 7.59], [3.846, 9.336, 1.162], [8.045, 4.318, 9.623], [4.738, 1.68, 0.1], [3.678, 10.081, 8.812], [9.328, 1.796, 0.882], [0.264, 3.333, 9.356], [3.917, 1.103, 3.155], [0.031, 3.894, 4.265], [8.448, 1.435, 8.814], [0.683, 1.416, 3.161], [4.59, 6.734, 2.148], [2.03, 1.873, 0.711], [0.723, 8.849, 4.254], [6.338, 10.015, 8.516], [1.941, 7.594, 1.822], [1.223, 5.352, 6.084], [7.612, 5.165, 4.138], [8.15, 2.326, 3.632], [5.308, 7.655, 9.79], [7.748, 7.16, 8.461], [9.446, 5.204, 7.727], [8.798, 9.489, 7.088], [3.075, 7.1, 6.596], [2.433, 7.868, 9.303], [5.236, 6.278, 4.8], [2.242, 1.95, 7.88], [4.166, 3.722, 2.327], [2.698, 5.676, 3.838], [0.303, 7.583, 7.559], [0.341, 5.983, 0.175], [7.256, 1.303, 6.203], [0.736, 0.464, 9.2], [7.515, 7.753, 3.213], [6.725, 2.943, 1.398], [3.734, 4.348, 7.129], [5.257, 3.033, 4.974], [2.4, 2.944, 5.008], [5.275, 4.476, 9.994], [8.736, 10.071, 4.235], [10.014, 6.465, 2.9], [9.138, 7.037, 5.465], [8.652, 9.074, 9.756], [6.615, 4.761, 7.221], [3.155, 5.63, 0.585], [3.674, 8.537, 3.991]], "O": [[9.971, 1.611, 5.629], [1.911, 9.516, 6.962], [0.992, 3.959, 1.884], [1.806, 5.411, 8.526], [4.514, 0.499, 5.68], [6.599, 5.826, 1.322], [6.039, 9.837, 3.99], [10.144, 9.273, 1.974], [7.416, 0.196, 1.972]], "Si": [[8.925, 2.84, 9.594], [1.551, 4.684, 4.611], [2.133, 0.248, 8.182], [7.814, 5.408, 8.196], [1.414, 2.1, 9.409], [7.402, 9.42, 3.266], [7.718, 0.407, 7.637], [9.116, 8.272, 8.268], [3.291, 2.772, 6.82], [3.449, 5.322, 2.287], [5.611, 1.722, 6.018], [0.302, 5.001, 9.015], [1.921, 6.753, 0.271], [0.72, 2.323, 1.667], [3.859, 8.721, 9.838], [7.818, 1.778, 1.99], [10.108, 6.221, 6.553], [7.402, 4.454, 0.911], [3.511, 8.138, 2.303], [4.972, 6.113, 0.426], [1.976, 8.005, 7.605], [5.107, 3.155, 0.829], [9.416, 0.333, 9.824], [4.06, 2.699, 3.764], [10.214, 5.257, 1.672], [4.446, 10.092, 4.178], [5.001, 0.88, 8.885], [0.022, 10.125, 3.359], [3.731, 6.996, 4.916], [2.576, 5.52, 7.099], [8.585, 6.635, 3.945], [6.812, 8.426, 9.238], [8.446, 1.315, 4.991], [0.605, 7.939, 2.776], [0.732, 2.354, 4.602], [8.685, 3.958, 3.572]]}}, "structure_relaxed_by_dft": {"cubic_cell_side_angstrom": 10.256, "positions_angstrom": {"Al": [[3.521, 0.867, 1.298], [6.124, 6.483, 3.16], [9.616, 8.795, 5.568], [5.24, 4.047, 8.151], [6.127, 4.829, 5.42]], "N": [[8.783, 4.354, 1.885], [4.947, 2.143, 7.576], [3.834, 9.314, 1.153], [8.031, 4.314, 9.6], [4.719, 1.676, 0.094], [3.669, 10.053, 8.771], [9.304, 1.787, 0.89], [0.264, 3.317, 9.341], [3.909, 1.099, 3.144], [0.04, 3.876, 4.252], [8.425, 1.42, 8.808], [0.691, 1.409, 3.157], [4.577, 6.732, 2.14], [2.029, 1.863, 0.713], [0.717, 8.825, 4.238], [6.322, 9.991, 8.49], [1.936, 7.566, 1.811], [1.224, 5.344, 6.067], [7.59, 5.156, 4.121], [8.135, 2.318, 3.625], [5.295, 7.645, 9.762], [7.724, 7.129, 8.442], [9.423, 5.168, 7.694], [8.792, 9.463, 7.077], [3.075, 7.084, 6.583], [2.419, 7.855, 9.276], [5.227, 6.268, 4.786], [2.232, 1.94, 7.851], [4.149, 3.713, 2.318], [2.694, 5.658, 3.83], [0.303, 7.552, 7.557], [0.327, 5.973, 0.163], [7.24, 1.303, 6.193], [0.733, 0.453, 9.182], [7.494, 7.74, 3.194], [6.702, 2.936, 1.394], [3.729, 4.34, 7.097], [5.26, 3.036, 4.95], [2.403, 2.93, 5.005], [5.274, 4.474, 9.963], [8.707, 10.041, 4.229], [9.983, 6.456, 2.889], [9.112, 7.018, 5.455], [8.605, 9.041, 9.736], [6.612, 4.722, 7.186], [3.157, 5.619, 0.578], [3.648, 8.522, 3.986]], "O": [[9.954, 1.599, 5.627], [1.892, 9.493, 6.928], [0.999, 3.957, 1.877], [1.808, 5.384, 8.511], [4.477, 0.526, 5.675], [6.576, 5.817, 1.327], [6.017, 9.811, 4.015], [10.117, 9.263, 1.95], [7.375, 0.199, 1.972]], "Si": [[8.9, 2.829, 9.574], [1.548, 4.673, 4.602], [2.12, 0.242, 8.154], [7.797, 5.384, 8.163], [1.415, 2.09, 9.387], [7.371, 9.4, 3.265], [7.705, 0.403, 7.62], [9.093, 8.238, 8.254], [3.273, 2.766, 6.795], [3.438, 5.314, 2.281], [5.6, 1.732, 6.006], [0.296, 4.977, 8.988], [1.913, 6.727, 0.256], [0.723, 2.318, 1.668], [3.845, 8.702, 9.804], [7.794, 1.779, 1.985], [10.085, 6.202, 6.537], [7.383, 4.446, 0.91], [3.497, 8.124, 2.298], [4.977, 6.113, 0.427], [1.971, 7.984, 7.582], [5.086, 3.151, 0.821], [9.392, 0.32, 9.821], [4.061, 2.692, 3.749], [10.185, 5.251, 1.664], [4.421, 10.069, 4.179], [4.99, 0.875, 8.86], [0.018, 10.099, 3.35], [3.72, 6.976, 4.907], [2.572, 5.506, 7.086], [8.56, 6.626, 3.932], [6.796, 8.405, 9.209], [8.427, 1.314, 4.982], [0.604, 7.921, 2.756], [0.74, 2.34, 4.599], [8.668, 3.95, 3.565]]}}, "run_times": ["melt and quench on the learned potential PET-MAD-S 1.6 (with VASP's single points, to correct its pressure), 6 runs (97 to 99 atoms): 3,211 to 5,155 s each on 4 vCPUs (AMD EPYC, Intel Xeon).", "r²SCAN+rVV10 relaxation in VASP, 6 runs (97 to 99 atoms): 229 to 474 s each on 16 vCPUs (AMD EPYC, Intel Xeon).", "r²SCAN response to a field in VASP, 4 runs (97 to 99 atoms): 628 to 1,047 s each on 16 vCPUs (AMD EPYC).", "r²SCAN+rVV10 force constants in VASP, 4 runs (97 to 99 atoms): 467 to 912 s each on 16 vCPUs (AMD EPYC, Intel Xeon).", "r²SCAN+rVV10 elastic constants in VASP, 6 runs (97 to 99 atoms): 535 to 851 s each on 16 vCPUs (AMD EPYC, Intel Xeon).", "HSE06 levels in VASP, 4 runs (97 to 99 atoms): 86 to 167 s each on 16 vCPUs (AMD EPYC, Intel Xeon).", "r²SCAN optical spectrum in VASP, 4 runs (97 to 99 atoms): 332 to 501 s each on 16 vCPUs (AMD EPYC)."]}